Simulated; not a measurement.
{"formula": "VF3", "space_group": "P2_1/c", "property": "effective masses", "method": {"name": "r²SCAN+U without spin–orbit coupling or phonons, as the bare bands' conductivity masses, averaged over each edge's carriers at 300 K", "program": "The DFT code and BoltzTraP2 26.3.1"}, "notes": ["A carrier's mass is the harmonic mean over directions.", "The distance to the next band is the least at one k-point, among the states within 0.1 eV of the edge.", "A density-of-states mass is that of one band with both spins which would hold as many carriers.", "The moments are held in their order, which a real crystal may have lost at 300 K. Another order, even of nearly the same energy, can halve or double a heavy mass.", "Values are capped at 50 mₑ. A heavier mass is only rough, and the interpolation's noise can make it far too light.", "These masses can depend strongly on the U, and with the same U two codes differed by a quarter in one of our tests. Real carriers in such a crystal may hop as small polarons, which are left out.", "Coordinates of k are in the reciprocal axes of the conventional cell.", "The remaining notes are on the crystal's structure and ground state.", "In our tests on five chlorides and bromides, the gap in r²SCAN with a U was up to 1.5 eV too narrow. We have tested no fluoride, whose gap may be several eV too narrow.", "r²SCAN+U can choose the wrong magnetic order, or give one to a crystal that really has none.", "With a U, an order of the d orbitals can distort a crystal far more than it really does."], "caution": "Some of these results are doubtful; see the notes after them.", "values": {"electron_mass_mₑ": 13, "electron_masses_by_direction_mₑ": {"along b": 8.4, "at 3° from c": 9.3, "at 3° from the normal to the bc plane": "over 50"}, "electron_density_of_states_mass_mₑ": 8.6, "effective_density_of_conduction_states_at_300_K_per_cm3": 6.3e+20, "conduction_bottom_at": "zone-boundary point k = (0.5, 0, 0)", "distance_to_the_next_conduction_band_of_its_spin_eV": 0.0, "distance_to_the_conduction_bottom_of_the_other_spin_eV": 1.26, "hole_mass_mₑ": 9.1, "hole_masses_by_direction_mₑ": {"along b": 5.8, "at 19° from a": 8.4, "at 19° from the normal to the ab plane": 26}, "hole_density_of_states_mass_mₑ": 6.6, "effective_density_of_valence_states_at_300_K_per_cm3": 4.3e+20, "valence_top_at": "zone-boundary point k = (0.5, 0, 0)", "distance_to_the_next_valence_band_of_its_spin_eV": 0.0, "distance_to_the_valence_top_of_the_other_spin_eV": "over 3"}, "structure": {"cell": {"a": 4.732, "b": 4.729, "c": 10.009, "beta": 117.32}, "sites": [["V", "4e", 0.1754, 0.0019, 0.1707], ["F", "4e", 0.1, 0.2075, 0.3195], ["F", "4e", 0.1935, 0.6809, 0.5056], ["F", "4e", 0.446, 0.1976, 0.6744]], "relaxed_in": "r²SCAN+U (U = 1 eV on V)", "starting_structure": "a calculated one from the Materials Project"}, "ground_state": {"method": "r²SCAN+U", "program": "dft", "energy_above_hull_meV_per_atom": 41, "magnetic_order": "ferromagnetic"}, "notes_on_the_results": {"notes": ["Electrons, whose edge lies at the zone-boundary point k = (0.5, 0, 0): 8.39 mₑ along b, 9.32 at 3° from c and 77 at 3° from the normal to the bc plane, with a harmonic mean of 12.5. Their density-of-states mass, that of one band with both spins which would hold as many carriers as all their valleys do, is 8.57 mₑ. At the edge's own wavevector, the next band of its spin lies 0.16 eV higher. Among the states within 0.1 eV of the edge, that vertical distance falls to zero. The other spin's edge lies about 1.26 eV higher.", "Holes, whose edge lies at the zone-boundary point k = (0.5, 0, 0): 5.79 mₑ along b, 8.36 at 19° from a and 26.5 at 19° from the normal to the ab plane, with a harmonic mean of 9.09. Their density-of-states mass, that of one band with both spins which would hold as many carriers as all their valleys do, is 6.64 mₑ. At the edge's own wavevector, the next band of its spin lies 0.06 eV lower. Among the states within 0.1 eV of the edge, that vertical distance falls to zero. The other spin's edge lies about 3.48 eV lower.", "HSE06 puts the conduction bottom at Γ, so the electrons' masses may differ from these.", "HSE06 puts the valence top at zone-boundary point k = (0.5, 0, −0.5), so the holes' masses may differ from these.", "The gap of these bands, 1.31 eV, is well under HSE06's, 3.01, but HSE06 can overstate the gaps of such compounds, so either may be the nearer.", "The remaining notes are on the crystal's structure and ground state.", "The crystal's relaxation began in space group P4_2/mnm with 16 atoms in the primitive cell, and didn't keep that symmetry.", "The crystal lies 41 meV per atom above another structure of this formula, one from the Materials Project in space group R-3c."], "on_the_method": {"known_error": "We have no test on magnets or on bands as narrow as its electrons' and holes', whose masses depend strongly on the functional and the U, and whose real carriers often hop as small polarons."}}, "run_times": {"this_property": ["r²SCAN+U single point with band energies, 5 runs (16 atoms, 256 k-points, spin-polarised): from 26 s (bands at 77 k-points) to 77 s (bands at 320 k-points) on 16 vCPUs (Intel Xeon), summing to 4.1 min.", "BoltzTraP2, band interpolation and Boltzmann transport (16 atoms, 10 bands, 444 irreducible k-points): 8 s on 4 vCPUs (Intel Xeon).", "Together these used 67 vCPU-minutes."]}}